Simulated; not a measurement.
{"material": "amorphous SiO₂/largely crystalline HfO₂ with an oxide layer of Nb", "family": "dipole layers between amorphous silica and largely crystalline hafnia", "design": {"dopant": "Nb", "codopant": null, "share": 50}, "added_cations_1e14_per_cm2": {"Nb": 7.26}, "method": "Learned potentials made this structure. NEP89 quenched the two films, and PET-MAD relaxed them, and then, with every mass set to 25 u, melted the middle of the stack at 5000 K, held it at 3200 K for 4.5 ps, cooled it to 1400 K in 9 ps and then to 100 K, and relaxed it. r²SCAN at 500 eV (PAW, Γ point, dipole correction) then relaxed it for up to 12 steps, towards 0.12 eV/Å. Atoms tagged 0 stayed where the potentials put them, and those tagged 2 moved as one body. The undoped stacks' and crystalline oxides' values were calculated beforehand in the DFT code, with the same PAW files. A threshold shift is the vacuum step of a blank, which is the same stack with a layer of HfO₂, less this stack's.", "check_against_measurements": "This method missed its check: for six elements, differences between mean shifts were 0.32 V off, where 0.25 was allowed and predicting no change gives 0.44. That supports a large change's direction, and not its size. The other quantities are unchecked. No measured shift was compared for Nb.", "limits": "There is no silicon channel, gate metal or fixed charge, and the layer was put at the interface by hand. The potentials have no explicit long-range electrostatics. PET-MAD's energies favour large dipoles more than r²SCAN's do, so it probably exaggerates differences between layers. The slab's free faces can set its gap. The melt's height is fixed by an assumed volume for each oxide, which the added thickness mostly repeats.", "note": "This is one small glass. Its step scatters from glass to glass by 0.6 to 1.2 V, depending on the layer, so only the mean of many is a prediction. A state's shares are as the DFT code divides it among the atoms, and another division would give other shares.", "zero_of_the_shifts": "The blank only adds HfO₂ to HfO₂, which should shift nothing, yet its vacuum step lies 0.26 ± 0.05 V from that of the stack with no layer, for an unknown cause. So the zero of these shifts is unsure by about that much, and those from the blank were mostly more negative than the measured ones. This layer's mean shift is negative from the blank and positive from the stack with no layer, so the calculation doesn't show which way it moves a threshold.", "threshold_shift_of_all_cells_V": {"mean": -0.194, "standard_error": 0.054, "cells": 128, "mean_from_the_stack_with_no_layer": 0.071}, "r2SCAN": {"vacuum_step_hafnia_less_silica_eV": -2.115, "slab_gap_eV": 3.453, "highest_filled_state_shares": {"Si": 0.01, "O": 0.96, "Hf": 0.02, "Nb": 0.02}, "lowest_empty_state_shares": {"Si": 0.0, "O": 0.32, "Hf": 0.03, "Nb": 0.65}, "threshold_shift_V": 0.421, "largest_force_left_eV_per_angstrom": 0.1, "dopants": {"Nb": {"effective_coordination_number": 4.55, "oxygen_bond_angstrom": 1.911, "share_of_its_oxygens_on_Si": 0.35, "share_of_its_oxygens_on_Hf": 0.39}}, "Si_O_Si_bridges": 40, "oxygens_on_one_Si": 16, "O_O_bonds": 0}, "structure_from_the_learned_potentials": {"cell_angstrom": [10.5, 10.5, 30.0], "elements": "Si O O O O O Si O O O O O Si Si O Si O O O Si O O O Si O Si Si Si O O Si Si O Si Si Si O O O Si Si O Si O O Si O O O O O Si O Si O O O O Si O Si O Si O O O O O O O O O O O O O O O Hf Hf O O O O O Hf Hf Hf Hf O O O O O O O Hf O Hf Hf O Hf O Hf Hf O O O O O Hf O O O O O O Hf O O O Hf O O Hf Hf O Hf O O Hf O Hf Hf O Hf O O O O O O Hf Hf O Nb O O O O O O O Nb Nb O Nb O O Nb O O O O O O O Nb O O Nb Nb", "tags": "1101111100111111100001001000011101100010000010000010101010100010111001111112221212212121112122112122222122211121121221121211111222122122111222111111111111111111111111111111", "positions_angstrom": [[10.034, 1.113, 11.748], [6.899, 0.405, 16.146], [5.498, 1.942, 7.891], [5.222, 8.404, 12.082], [8.427, 1.018, 11.763], [3.644, 7.673, 10.122], [2.458, 6.753, 9.552], [4.766, 9.436, 17.056], [8.62, 5.064, 6.791], [3.021, 6.167, 8.098], [3.951, 1.319, 12.547], [8.001, 3.558, 11.344], [4.859, 8.633, 10.541], [7.376, 2.199, 12.034], [10.417, 2.096, 12.975], [6.12, 5.159, 13.157], [5.163, 6.345, 13.636], [2.45, 4.68, 5.888], [6.457, 4.384, 8.12], [3.416, 8.642, 6.352], [3.221, 0.674, 7.531], [8.089, 5.674, 9.441], [1.993, 8.897, 7.148], [6.089, 3.212, 7.069], [6.989, 4.711, 14.484], [8.752, 9.887, 7.413], [2.376, 6.126, 6.583], [6.188, 8.374, 7.903], [5.011, 3.895, 6.065], [3.765, 1.965, 10.0], [7.581, 1.849, 20.003], [4.592, 1.136, 11.115], [9.232, 0.253, 6.114], [8.178, 5.156, 10.979], [7.135, 3.182, 15.063], [0.744, 7.982, 7.675], [3.233, 3.182, 7.884], [9.786, 8.64, 7.586], [1.102, 7.597, 9.205], [7.53, 5.58, 7.907], [8.826, 3.444, 6.692], [0.48, 1.343, 7.731], [0.002, 1.269, 6.172], [3.533, 9.895, 5.322], [1.965, 5.828, 10.809], [3.462, 3.5, 6.284], [7.404, 2.807, 6.221], [4.726, 8.61, 7.286], [8.807, 0.345, 8.733], [3.287, 2.171, 5.378], [0.037, 4.614, 13.379], [3.953, 1.818, 8.433], [0.174, 10.186, 12.12], [2.821, 0.724, 5.925], [8.282, 0.574, 19.316], [9.991, 2.781, 5.765], [6.103, 1.689, 11.196], [9.069, 2.975, 8.234], [5.059, 7.958, 13.608], [6.768, 6.92, 7.485], [9.789, 1.638, 8.792], [0.836, 6.633, 6.745], [0.723, 3.214, 13.773], [7.237, 9.408, 7.239], [4.458, 10.175, 10.442], [10.418, 1.738, 10.283], [9.625, 5.782, 11.368], [3.229, 7.18, 5.671], [1.272, 0.677, 5.411], [7.011, 5.778, 11.947], [5.2, 3.882, 12.729], [6.103, 8.418, 9.521], [9.4, 3.925, 18.766], [8.965, 5.369, 20.999], [8.864, 2.16, 21.028], [10.079, 5.38, 24.629], [2.022, 5.386, 24.668], [7.59, 3.638, 22.86], [1.755, 1.488, 18.648], [0.874, 0.13, 24.249], [7.011, 3.274, 19.371], [10.117, 3.629, 22.672], [2.023, 8.879, 24.668], [9.042, 6.862, 18.783], [4.824, 5.392, 24.61], [9.937, 0.028, 20.417], [3.455, 8.884, 23.134], [0.007, 3.628, 20.494], [2.505, 5.334, 19.098], [6.099, 8.135, 19.396], [4.826, 1.891, 24.612], [1.514, 7.427, 16.004], [10.116, 7.132, 22.672], [4.865, 7.136, 22.651], [1.065, 8.643, 20.979], [4.288, 4.099, 18.802], [8.707, 5.387, 23.156], [1.54, 3.546, 18.963], [8.707, 1.888, 23.156], [0.875, 7.132, 24.25], [7.592, 7.139, 22.86], [6.115, 0.14, 24.244], [4.824, 8.889, 24.608], [2.263, 8.767, 19.491], [0.876, 3.631, 24.251], [2.336, 0.132, 22.85], [4.864, 3.635, 22.655], [0.123, 1.799, 17.535], [3.906, 8.885, 20.995], [3.706, 5.317, 20.954], [6.117, 3.638, 24.243], [4.778, 6.684, 16.284], [7.36, 8.244, 16.896], [7.264, 5.389, 24.673], [3.764, 2.02, 20.946], [2.339, 3.635, 22.853], [10.08, 8.888, 24.628], [10.253, 7.206, 17.072], [5.565, 1.013, 18.674], [2.026, 1.881, 24.668], [3.321, 1.678, 17.304], [6.117, 7.139, 24.24], [6.269, 5.43, 20.604], [0.998, 5.436, 20.581], [4.957, 7.012, 20.61], [7.835, 5.238, 19.239], [0.686, 10.08, 18.859], [3.456, 1.884, 23.136], [7.267, 1.891, 24.678], [7.589, 0.141, 22.862], [5.2, 3.596, 20.55], [7.264, 8.891, 24.674], [3.455, 5.387, 23.136], [4.74, 0.35, 20.464], [2.336, 7.134, 22.849], [8.707, 8.89, 23.154], [8.986, 8.807, 21.006], [6.41, 5.78, 17.869], [1.07, 7.209, 18.708], [4.863, 0.138, 22.655], [10.084, 1.881, 24.624], [10.115, 0.128, 22.669], [10.205, 7.123, 20.53], [4.854, 4.667, 16.922], [3.141, 0.049, 19.262], [7.689, 9.493, 15.336], [1.278, 10.215, 14.79], [0.761, 3.113, 15.379], [3.672, 8.161, 14.402], [3.663, 7.169, 19.034], [8.542, 2.991, 15.858], [6.294, 1.68, 21.009], [4.488, 1.472, 15.041], [4.94, 0.866, 16.884], [3.985, 2.805, 13.823], [0.404, 7.661, 13.046], [0.056, 9.404, 13.919], [3.982, 4.299, 15.107], [6.048, 3.046, 16.302], [2.934, 6.531, 15.283], [9.513, 8.471, 15.614], [2.248, 3.179, 13.263], [6.346, 8.661, 14.335], [2.819, 5.368, 17.069], [0.778, 1.684, 20.478], [8.827, 10.328, 14.128], [7.122, 2.288, 13.683], [10.056, 3.403, 16.82], [10.128, 5.35, 16.62], [2.225, 5.896, 13.72], [5.73, 7.82, 17.562], [0.76, 6.017, 12.322]]}, "structure_after_r2SCAN": {"cell_angstrom": [10.5, 10.5, 30.0], "elements": "Si O O O O O Si O O O O O Si Si O Si O O O Si O O O Si O Si Si Si O O Si Si O Si Si Si O O O Si Si O Si O O Si O O O O O Si O Si O O O O Si O Si O Si O O O O O O O O O O O O O O O Hf Hf O O O O O Hf Hf Hf Hf O O O O O O O Hf O Hf Hf O Hf O Hf Hf O O O O O Hf O O O O O O Hf O O O Hf O O Hf Hf O Hf O O Hf O Hf Hf O Hf O O O O O O Hf Hf O Nb O O O O O O O Nb Nb O Nb O O Nb O O O O O O O Nb O O Nb Nb", "tags": "1101111100111111100001001000011101100010000010000010101010100010111001111112221212212121112122112122222122211121121221121211111222122122111222111111111111111111111111111111", "positions_angstrom": [[10.151, 1.117, 11.711], [7.089, 0.402, 16.059], [5.498, 1.942, 7.891], [5.256, 8.441, 12.035], [8.545, 1.001, 11.731], [3.634, 7.786, 10.078], [2.496, 6.796, 9.524], [4.951, 9.406, 16.996], [8.62, 5.064, 6.791], [3.021, 6.167, 8.098], [4.22, 1.323, 12.511], [8.173, 3.571, 11.292], [4.898, 8.674, 10.499], [7.517, 2.215, 11.938], [10.561, 2.098, 12.933], [6.3, 5.182, 13.091], [5.365, 6.377, 13.598], [2.45, 4.68, 5.888], [6.457, 4.384, 8.12], [3.416, 8.642, 6.352], [3.221, 0.674, 7.531], [8.171, 5.676, 9.401], [1.993, 8.897, 7.148], [6.089, 3.212, 7.069], [7.212, 4.722, 14.386], [8.752, 9.887, 7.413], [2.376, 6.126, 6.583], [6.188, 8.374, 7.903], [5.011, 3.895, 6.065], [3.818, 2.005, 10.007], [7.83, 1.823, 19.87], [4.757, 1.186, 11.03], [9.232, 0.253, 6.114], [8.331, 5.167, 10.925], [7.352, 3.188, 14.947], [0.744, 7.982, 7.675], [3.233, 3.182, 7.884], [9.786, 8.64, 7.586], [1.108, 7.597, 9.208], [7.53, 5.58, 7.907], [8.826, 3.444, 6.692], [0.48, 1.343, 7.731], [0.002, 1.269, 6.172], [3.533, 9.895, 5.322], [2.102, 5.801, 10.752], [3.462, 3.5, 6.284], [7.404, 2.807, 6.221], [4.726, 8.61, 7.286], [8.807, 0.345, 8.733], [3.287, 2.171, 5.378], [0.244, 4.612, 13.348], [3.953, 1.818, 8.433], [0.329, 10.203, 12.056], [2.821, 0.724, 5.925], [8.541, 0.55, 19.186], [9.991, 2.781, 5.765], [6.259, 1.763, 11.046], [9.069, 2.975, 8.234], [5.237, 7.992, 13.561], [6.768, 6.92, 7.485], [9.789, 1.638, 8.792], [0.836, 6.633, 6.745], [0.925, 3.198, 13.692], [7.237, 9.408, 7.239], [4.608, 10.236, 10.354], [10.486, 1.761, 10.25], [9.785, 5.76, 11.313], [3.229, 7.18, 5.671], [1.272, 0.677, 5.411], [7.178, 5.809, 11.889], [5.372, 3.915, 12.663], [6.146, 8.38, 9.516], [9.653, 3.901, 18.654], [9.222, 5.345, 20.876], [9.109, 2.145, 20.899], [10.345, 5.359, 24.502], [2.288, 5.365, 24.541], [7.856, 3.617, 22.733], [2.001, 1.472, 18.535], [1.14, 0.11, 24.122], [7.264, 3.252, 19.246], [10.382, 3.609, 22.545], [2.289, 8.859, 24.541], [9.294, 6.839, 18.672], [5.089, 5.371, 24.483], [10.198, 0.001, 20.283], [3.72, 8.864, 23.007], [0.26, 3.611, 20.376], [2.749, 5.31, 18.991], [6.375, 8.091, 19.294], [5.091, 1.87, 24.485], [1.724, 7.334, 15.879], [10.382, 7.111, 22.545], [5.131, 7.116, 22.525], [1.334, 8.623, 20.847], [4.539, 4.09, 18.707], [8.973, 5.367, 23.029], [1.797, 3.52, 18.872], [8.972, 1.867, 23.029], [1.14, 7.112, 24.124], [7.858, 7.119, 22.734], [6.381, 0.119, 24.117], [5.09, 8.868, 24.481], [2.524, 8.743, 19.357], [1.141, 3.611, 24.124], [2.602, 0.111, 22.723], [5.13, 3.614, 22.528], [0.354, 1.79, 17.436], [4.165, 8.853, 20.865], [3.964, 5.301, 20.841], [6.382, 3.618, 24.116], [5.011, 6.656, 16.199], [7.569, 8.239, 16.782], [7.53, 5.369, 24.546], [4.025, 2.005, 20.824], [2.604, 3.614, 22.726], [10.345, 8.867, 24.501], [10.49, 7.177, 16.939], [5.815, 0.989, 18.571], [2.292, 1.86, 24.541], [3.582, 1.725, 17.252], [6.382, 7.119, 24.114], [6.534, 5.401, 20.496], [1.25, 5.418, 20.469], [5.218, 6.982, 20.491], [8.088, 5.223, 19.124], [0.935, 10.053, 18.726], [3.721, 1.864, 23.009], [7.532, 1.87, 24.551], [7.854, 0.12, 22.735], [5.463, 3.57, 20.432], [7.53, 8.87, 24.547], [3.72, 5.366, 23.009], [4.989, 0.328, 20.344], [2.601, 7.114, 22.722], [8.972, 8.87, 23.028], [9.252, 8.784, 20.882], [6.641, 5.752, 17.773], [1.321, 7.183, 18.585], [5.129, 0.117, 22.528], [10.35, 1.861, 24.498], [10.38, 0.107, 22.542], [10.468, 7.101, 20.401], [5.086, 4.65, 16.833], [3.375, 0.04, 19.169], [7.912, 9.5, 15.246], [1.528, 10.208, 14.684], [1.015, 3.093, 15.298], [3.866, 8.169, 14.385], [3.936, 7.139, 18.904], [8.766, 2.967, 15.712], [6.557, 1.649, 20.891], [4.663, 1.467, 14.988], [5.16, 0.83, 16.786], [4.179, 2.806, 13.759], [0.591, 7.662, 12.962], [0.282, 9.405, 13.844], [4.169, 4.333, 15.008], [6.265, 3.056, 16.174], [3.178, 6.475, 15.158], [9.735, 8.46, 15.508], [2.442, 3.137, 13.158], [6.552, 8.703, 14.22], [3.053, 5.336, 16.981], [1.019, 1.657, 20.36], [9.066, 10.37, 14.098], [7.25, 2.286, 13.588], [10.273, 3.379, 16.703], [10.288, 5.324, 16.494], [2.46, 5.886, 13.579], [5.952, 7.798, 17.466], [0.925, 6.008, 12.258]]}, "run_times": ["melt and quench of 2 cells with the learned potential PET-MAD, 64 runs (172 atoms): 2,460 to 5,323 s each on 4 vCPUs (AMD EPYC, Intel Xeon).", "r²SCAN relaxation, 128 runs (172 atoms): 103 to 619 s each on 16 vCPUs (AMD EPYC, Intel Xeon).", "HSE06 single point, 4 runs (172 atoms): 422 to 573 s each on 16 vCPUs (AMD EPYC)."]}